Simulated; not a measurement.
{"compound": "Fe(C11H16N)2", "formula": "C22H32FeN2", "g_per_mol": 380.4, "ligands_with_charges_guessed_from_their_bond_lengths": {"C11H16N": "c1cc[c-](CN2CCCCC2)c1, bound by 5 C"}, "crystal": "The start is a measured structure (at 115 K, Dwadnia et al., 2013, doi:10.1021/om400317s; COD 4081493). As it's used here, it's in P2_1/c and is made of molecules, with 2 C22H32FeN2 in a primitive cell.", "method": "Plane-wave PAW DFT in VASP 6.6.1, at 520 eV, without spin–orbit coupling. rev-vdW-DF2 relaxed the crystal, with its cell and in its starting symmetry unless a mode at Γ proved clearly unstable, and the free molecule. r²SCAN-D4, r²SCAN+rVV10 and, in all but the dearest crystals, PBE0-D4 are single points on those structures. The compound is taken to stay this crystal and to evaporate whole: melting, other crystal forms, the loss of a ligand and decomposition weren't calculated, so a value doesn't show that it can be sublimed. Each molecule is in a cube that keeps it over 9 Å from its images, with a dipole correction. The crystal's k-mesh is 2×2×2 for its energies, in a primitive cell of 9.0×9.6×11.3 Å, and repeats over at least 10.5 Å for its relaxation. PBE0's exact exchange is cut off at 7 Å in both phases. No larger or smaller molecule was tried in the vapour. Every method shares rev-vdW-DF2's harmonic vibrations. The crystal has no thermal expansion or disorder, which overstates the entropy of sublimation and the pressure. The gas is ideal, with one conformer and any mirror image. Above its melting point the real pressure is the liquid's, which is lower. The vibrations come from finite differences, of 0.007 Å in the gas and 0.007 Å in the crystal, in a cell of 228 atoms at one k-point, with Phonopy and no dipole–dipole correction. Imaginary modes count as real, and none as under 8 cm⁻¹. By our own approximation, each group that can turn has a weak further spring, so that its entropy tends to a free rotor's and doesn't grow without limit.", "known_errors": ["In a check against measurements, rev-vdW-DF2 met our marks for enthalpies and temperatures, but missed our mark for changes between like compounds. They're mostly halides, carbonyls, cyclopentadienyls and β-diketonates, with no amide or alkoxide. Some vibrations, single points and gases' shapes were redone after its first scores.", "On 69 measured crystals the enthalpy's mean error was 13% in rev-vdW-DF2, 13% in r²SCAN-D4, 19% in r²SCAN+rVV10 and 11% in PBE0-D4, with biases of +8%, +3%, +17% and +3%. Part of that is the measurements', as two of one compound differ by 13% on average, in the 39 that have several. In rev-vdW-DF2 the change between 92 like pairs was off by 14 kJ/mol (81% of its mean size), with the right sign in 40 of the 53 changes of 10 kJ/mol or more.", "On 29, the kelvins at which a measured pressure is reached were off by 8%, 12%, 8% and 12%, in that order of methods, and the pressures by a mean 1.0, 1.6, 1.0 and 1.7 powers of ten. For the 16 metal-organics, hypothetical packings included, log10 of the calculated pressure over the measured one averaged +1.2, +1.9, +0.1 and +2.4, and 9 M(acac)3's entropies of sublimation were 12 to 20% too high, which r²SCAN+rVV10's high enthalpies offset.", "Hypothetical packings were off by 24% in 25 enthalpies and 15% in 6 temperatures, in rev-vdW-DF2. The worst temperature, ZrBr4's, was off by -44%.", "A second DFT program, our DFT code, repeated 44 early crystals' static energies on the same structures. It differed by a mean 1.5% in r²SCAN+rVV10, but was always lower in rev-vdW-DF2: by 4 to 7% for compounds with carbon, and by up to 18% for halides.", "In small crystals, 680 eV (six tested) or finer grids (five) moved the static energies by 0.6% at most. Another 3 Å on the least vacuum and the mesh's least repeat (eleven) moved them by up to 0.3%, or 2% in SbI3. A larger cell for the vibrations moved six crystals' entropies by up to 1.6%, and their lowest optical modes by up to 7%, but in 39 whose first cell had forces of over 0.04 eV/Å it moved the entropy by up to 6%, and in 17 of those a low mode by 10 to 58%. ", "For a random 30 early molecules of over 35 atoms, a longer search of the gas's shapes, from another seed, gained at most 0.6 kJ/mol (0.3% of the static energy). "], "spin": {"net_unpaired_electrons": "0", "about": "No other spin of the crystal's own molecule was calculated."}, "sublimation": [{"change": "Fe(C11H16N)2, crystal → Fe(C11H16N)2, gas", "static_energy_kJ_per_mol": {"rev-vdW-DF2": 154.1, "r²SCAN-D4": 133.6, "r²SCAN+rVV10": 155.5, "PBE0-D4": 130.3, "range": "25.2 kJ/mol, 18% of their mean size"}, "enthalpy_at_298_K_kJ_per_mol": {"rev-vdW-DF2": 149.8, "r²SCAN-D4": 129.4, "r²SCAN+rVV10": 151.3, "PBE0-D4": 126.1, "range": "25.2 kJ/mol, 18% of their mean size"}, "entropy_at_298_K_and_1_bar_J_per_mol_K": 250, "zero_point_change_kJ_per_mol": -2.5}], "vapour_pressure_over_the_crystal": {"°C": [25, 175, 225, 275], "log10_Pa": {"r²SCAN-D4": [-4.6, 2.9, 4.4, 5.6], "r²SCAN+rVV10": [-8.5, 0.4, 2.1, 3.5], "PBE0-D4": [-4.0, 3.3, 4.7, 5.9]}, "K_at_which_it_is_133_Pa_(1_Torr)": {"rev-vdW-DF2": 494, "r²SCAN-D4": 426, "r²SCAN+rVV10": 499, "PBE0-D4": 415, "range": "84 K, 18% of their mean size"}}, "parts_of_the_first_static_energy_kJ_per_mol": {"parting_the_rigid_molecules_in_rev-vdW-DF2": 158.7, "their_relaxing_in_the_gas_in_rev-vdW-DF2": -4.6, "the_D4_term_of_r²SCAN-D4": 86.9, "the_D4_term_of_PBE0-D4": 136.5}, "in_rev-vdW-DF2": {"mean_bonds_Å": {"measured": {"Fe–C": 2.051}, "relaxed_crystal": {"Fe–C": 2.042}, "gas": {"Fe–C": 2.035}}, "crystal": {"density_g_per_cm3": 1.327, "short_contacts_between_molecules_Å": {"N···H": 2.4, "C···H": 2.66, "H···H": 2.12}, "lowest_optical_modes_at_Γ_cm-1": "29 43 48 49 50 57 61 66 66 70 70 73", "space_group": "P2_1/c", "hall_symbol": "-P 2ybc", "cell_Å_and_degrees": [9.026, 11.317, 9.613, 90.0, 104.146, 90.0], "fractional_sites": "Fe 0.5000 0.5000 0.0000; N 0.7628 0.1737 0.1361; C 0.9158 0.1438 0.2203; C 0.7133 0.0930 0.0149; C 0.7515 0.2984 0.0937; C 0.9192 0.0188 0.2808; C 0.7049 0.9669 0.0690; C 0.8597 0.9280 0.1622; C 0.3716 0.3881 0.8516; C 0.3319 0.3760 0.9866; C 0.5310 0.3617 0.8738; C 0.4669 0.3431 0.0923; C 0.5906 0.3339 0.0229; H 0.0015 0.1519 0.1534; H 0.9490 0.2085 0.3083; H 0.6009 0.1223 0.9513; H 0.7939 0.0969 0.9426; H 0.7940 0.3505 0.1926; H 0.8273 0.3191 0.0206; H 0.0365 0.9969 0.3410; H 0.8463 0.0175 0.3578; H 0.6191 0.9648 0.1336; H 0.6651 0.9057 0.9782; H 0.9423 0.9195 0.0942; H 0.8502 0.8399 0.2085; H 0.2946 0.4150 0.7506; H 0.2194 0.3909 0.0059; H 0.5978 0.3631 0.7929; H 0.4750 0.3284 0.2058"}, "gas": {"Fe(C11H16N)2": {"search": "The learned potential OrbMol-v2 relaxed 64 shaken starts, with any groups turned, and no other isomer tried. DFT relaxed the shape that it has in the crystal's start, and the potential's lowest. The second ended lower, by 2.3 kJ/mol.", "ligand_atoms_at_bonding_distance": "Fe has 10 C", "dipole_D": 0.81, "symmetry_within_0.3_Å": {"symmetry_number": 2, "is_chiral": true}, "lowest_modes_cm-1": "6i 23 31 49 60 74 78 104 136 159 168 194", "structure_Å": "Fe -0.539 2.019 -0.881; N 2.190 -1.041 -0.405; N -1.577 -1.255 1.407; C 2.476 -1.986 0.673; C 3.269 -1.041 -1.396; C -2.717 -1.027 2.298; C -1.232 -2.676 1.360; C 1.934 0.296 0.122; C -1.819 -0.729 0.066; C 2.613 -3.408 0.136; C 3.436 -2.424 -2.020; C -2.396 -1.475 3.721; C -0.851 -3.194 2.745; C 3.698 -3.477 -0.942; C -1.984 -2.948 3.745; C 0.693 3.158 -2.035; C 0.206 2.031 -2.773; C -1.554 3.020 0.570; C -2.326 2.963 -0.636; C 1.395 2.661 -0.888; C 0.601 0.842 -2.076; C -1.273 1.675 0.978; C -2.527 1.582 -0.963; C 1.340 1.226 -0.906; C -1.875 0.777 0.032; H 3.419 -1.702 1.208; H 1.658 -1.922 1.410; H 3.036 -0.291 -2.167; H 4.231 -0.729 -0.916; H -3.614 -1.583 1.925; H -2.970 0.044 2.275; H -0.398 -2.802 0.652; H -2.090 -3.278 0.965; H 1.245 0.181 0.976; H 2.870 0.756 0.528; H -2.768 -1.137 -0.362; H -1.001 -1.096 -0.577; H 2.840 -4.095 0.968; H 1.645 -3.720 -0.295; H 2.513 -2.677 -2.573; H 4.260 -2.398 -2.752; H -3.273 -1.302 4.367; H -1.572 -0.851 4.112; H 0.060 -2.669 3.083; H -0.608 -4.267 2.681; H 4.683 -3.283 -0.477; H 3.747 -4.486 -1.383; H -2.854 -3.572 3.468; H -1.682 -3.255 4.760; H 0.538 4.205 -2.286; H -0.385 2.069 -3.686; H -1.214 3.924 1.071; H -2.678 3.815 -1.213; H 1.868 3.266 -0.115; H 0.370 -0.184 -2.359; H -0.686 1.368 1.842; H -3.060 1.201 -1.833"}}}, "doubts": ["Some of these results are doubtful; see the notes after them."], "notes_on_the_results": {"doubts": ["Free Fe(C11H16N)2 has 1 mode under 15 cm⁻¹ in size. Unless it's only a group's turning, such a mode swings too far in the harmonic model, and each may overstate the pressure two to four times."]}, "run_times": ["r²SCAN single point on a molecule, to choose its spin, in VASP (57 atoms): 102 s on 16 vCPUs (Intel Xeon).", "rev-vdW-DF2 relaxation of a crystal and its cell in VASP (114 atoms): 639 s on 16 vCPUs (Intel Xeon).", "rev-vdW-DF2 force constants of a crystal by finite differences in VASP, 4 runs (228 atoms): 2,353 to 3,534 s each on 32 vCPUs (AMD EPYC, Intel Xeon).", "phonons and free energies from the force constants, in Phonopy (114 atoms): 5 s on 4 vCPUs (Intel Xeon).", "single points on a crystal, up to r²SCAN+rVV10, in VASP (114 atoms): 537 s on 16 vCPUs (Intel Xeon).", "single points on a crystal, up to PBE0, in VASP (114 atoms): 5,510 s on 16 vCPUs (AMD EPYC).", "rev-vdW-DF2 single point on a molecule in its crystal's shape, in VASP (57 atoms): 204 s on 16 vCPUs (Intel Xeon).", "a search of a molecule's shapes, with the learned potential OrbMol-v2 (57 atoms): 709 s on 8 vCPUs (AMD EPYC).", "rev-vdW-DF2 relaxation of a molecule in VASP, 2 runs (57 atoms): 1,053 to 1,491 s each on 16 vCPUs (AMD EPYC).", "rev-vdW-DF2 force constants of a molecule by finite differences in VASP, 6 runs (57 atoms): 1,941 to 2,399 s each on 16 vCPUs (AMD EPYC, Intel Xeon).", "single points on a molecule, up to r²SCAN+rVV10, in VASP (57 atoms): 590 s on 16 vCPUs (AMD EPYC).", "single points on a molecule, up to PBE0, in VASP (57 atoms): 416 s on 16 vCPUs (AMD EPYC)."]}